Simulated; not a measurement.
{"film": "amorphous Ga–Zn oxide (Ga:Zn = 1:5)", "defect": "a proton", "series": "Protons in whole cells of amorphous In–Ga–Zn oxides, from film to film", "method": "Plane-wave PAW DFT in our DFT code, at the one k-point (¼, ¼, ¼) and at the film's own fixed lattice. r²SCAN found the structures, with the middle of a smooth cutoff at 330 eV in the searches and then at 540 eV. HSE06, DD-PBE0 and HISS are single points at those structures, at 510 eV. DD-PBE0 has 1/ε∞ = 0.288 of exact exchange, by the film's calculated ε∞, and HISS is a double range-separated hybrid. An even number of electrons was relaxed without spin, and then tested for a lower magnetic state in r²SCAN, but not in the hybrids. \"HSE06, relaxed\" has each structure converged again in HSE06. The search alone was at the k-point (½, ½, ½). A site is named by the metals about its O in the perfect film. The proton was relaxed from three starts on every O, and from more on the lower ones, with no anneal of the film. The hydride was relaxed in holes throughout the cell, and again about the lowest. A minimum or a hop wasn't kept if its atoms that move over 0.5 Å are 20 or more, and form a chain across the cell, and so join their own images. A glass can relax for good when it's disturbed. So at low or limiting minima the defect was undone and the film relaxed, and any gain of over 0.05 eV was added back there, and at each minimum that is nearer to that film than to the first. That test can miss a gain, so a low site may still owe some of its depth to one. It can also find a gain that a form hadn't taken, which puts that form too high. H⁻ was also searched at a few single sites of the same cell, at (¼, ¼, ¼) and with its hops. The lowest of those forms count too where, after tests for a chain and for a gain, they lie clearly under the others in r²SCAN or in a hybrid's single point. At −1, H was also searched throughout the cell as a hydroxyl beside two electrons that metals trap, mostly by drawing two metals together as the O between them made way. That search was at (¼, ¼, ¼), and passed over any form whose undoing left the glass itself lower. Each such form has its own correction for images. It had no hops, so how fast it arises is unknown. The table's energies are r²SCAN single points at 540 eV on the search's structures. An O's lowest minimum may also be one that the search for hops came upon, and the low sites were searched hardest. The cell's lowest were relaxed again at 540 eV. A linear fit of ours, of the hybrids' energies to interatomic distances, then picked any further minima of charge +1 that a hybrid might put under the lowest, and up to three of those were converged too. One was passed over if it lay in another relaxed film, or if its own or a neighbour's undoing showed a gain in r²SCAN, or by that fit one of over half its depth in a hybrid. No value is the fit's. A formation energy has the Fermi level at the same method's conduction edge, with the atoms at rest, counts O from ½O₂ and H from ½H₂, and has Kumagai and Oba's correction for a charge's images, as the mean over the cell's converged structures at that charge. The level is the Fermi level at which the lowest forms that were found at the two charges tie, wherever they lie in the cell. It's counted from that edge, so one in the gap is negative. Lengths, charges and harmonic wavenumbers are r²SCAN's. In, Ga and Zn count as bonded to O within 2.65, 2.35 and 2.5 Å, and to H within 2.45, 2.2 and 2.25. A bond to O is broken or made if it passes that by 0.15 Å on both sides.", "film's_making": "The film is modelled by 7 cubic, periodic and stoichiometric cells of 150 atoms, with no surface and no hydrogen of their own. A learned potential cooled each from a melt, at 30 K/ps from 1,900 to 700 K, at no pressure. Most compositions were cooled more slowly, but those like this one then tend to crystallise. 1 more of this film's cells was dropped for beginning to crystallise. r²SCAN relaxed the cells to zero pressure, though a cube keeps a shear stress of about 1 GPa, and aged them: it put a vacancy (neutral, and +2) or a proton at each O, or a hydride beside each metal atom, relaxed, undid that and relaxed again, and kept any form that was over 0.04 eV lower with no O–O or metal–metal bond. A wider search can still find lower ones. A sputtered or ALD film isn't made so, and its structure may differ.", "known_errors": "In six cells of different compositions, r²SCAN's search for the proton went on with more starts at every O and about 70% more hops, which lowered the lowest site in one, by 0.06 eV. An anneal by a learned potential, of 32 ps at up to 900 K, then led to a deeper site in two, by 0.12 and 0.18 eV (9 and 15% of the long-range barrier), or in all six, by up to 0.5, if changes that span the cell count. None of those cells was of lowered density. Some of a site's depth in a hybrid may be a gain of the film's that r²SCAN lacks. The remaining tests were of defects at single sites in such films. Forms in five compositions were relaxed again in cells eight times as large, in r²SCAN at the lower cutoff and with no new search. Some bare vacancies then gave their electrons to the band, and fell by 0.4 to 1.5 eV (30% of r²SCAN's gap or more), so the small cell can hold forms that a film wouldn't. They were all three neutral ones whose filled level lay within 0.3 eV of the conduction edge, three of 13 from there to 0.7, and seven of nine at +1 within 0.6, but none of 13 deeper forms. With electrons kept at the defect, 39 levels moved by 0.05 eV (root mean square; 4% of that gap), and 81 formation energies by 0.06, but 20 others, in which more than five atoms move over 0.5 Å, by 0.18 (15%). At the same structures, 16 r²SCAN levels differed in VASP by 0.04 eV, and 40 formation energies by 0.07 (root mean squares; 3 and 5% of the gap). From each method's conduction edge, 29 levels lay on average 0.57 eV higher in r²SCAN than in the RPA with G₀W₀'s edge, and 0.40 higher in HSE06 (19 and 14% of G₀W₀'s gap). DD-PBE0's and HISS's differed from the RPA's by 2 and 5% of it (root mean squares), though their gaps are 17% wider. Those tests were made before the hydroxyl was searched at −1. With about twice the starts its energy stayed within 0.05 eV at 17 of 24 sites, fell at six, by up to 0.3 eV (about 25% of r²SCAN's gap), and rose at one, by 0.4. A site then also starts from the whole cell's other minima, which lowered about one in eight, by a median of 0.3 eV and up to 1.2. Others may be missed by as much. In cells eight times as large, 20 forms with two electrons trapped beside one H were relaxed again too. Five of the nine whose filled level lay over r²SCAN's conduction edge or within 0.3 eV of it gave them to the band, but none of 11 deeper ones. With their electrons kept, their levels moved by 0.05 eV (root mean square; 3% of r²SCAN's gap). With the hydroxyl, 13 r²SCAN levels differed in VASP by 0.02 eV (2% of the gap), and 11 lay on average 0.57 eV over the RPA's, HSE06's 0.36 over, DD-PBE0's 0.04 under and HISS's 0.06 over (19, 12, 1 and 2% of G₀W₀'s gap). The correction for images puts its whole charge at the H, which by a model of two point charges lowers its level by about 0.02 eV. ", "lab_check": "We found no measured thermodynamic level or formation energy of this defect in an amorphous film, so those and their trends with composition are unchecked. r²SCAN and HSE06 make H a shallow donor in crystalline ZnO, In₂O₃ and β-Ga₂O₃, as H or muonium is observed to be, while DD-PBE0 and HISS put its (+1/−1) level 0.3 eV under β-Ga₂O₃'s conduction edge. In dense amorphous InGaZnO₄ each method makes the lowest H⁺ stabler than the lowest H⁻ up to the conduction edge, in all eight cells, and in HSE06 no neutral atom was stable at any of 58 sites, as measured carriers and muons imply. A hydroxyl beside two trapped electrons, which was searched after that check, is stabler than the cell's lowest H⁺ at the edge in one of them in DD-PBE0 and HISS, and in none in r²SCAN or HSE06. With no bar set, H⁻'s filled level there (at the 50 or so sites where it stood out from the valence band) was on average 27% shallower in HSE06 than a measured state that grows with H but may be OH's, and 3 to 6% deeper in HISS and DD-PBE0. Five of hydrogen's harmonic wavenumbers in crystalline ZnO and In₂O₃ were 5.3% from measured ones in r²SCAN (root mean square, with the stretches' anharmonicity taken out), which just misses our bar of 5%. HSE06's gap of amorphous InGaZnO₄ is 21% under measured ones, and DD-PBE0's and HISS's are 8 to 9% over.", "cell": {"name": "cell 3", "atoms": "Ga12 Zn60 O78", "side_Å": 12.41, "film's_density_g/cm³": 5.27, "defects_per_cm³": "5e+20"}, "table_in_r²SCAN": {"columns": "the O and its metals; and at its lowest minimum, H's distances to that O and to the next in Å, the furthest move of an atom of the film in Å, and the energy. Energies are in eV, over the table's lowest.", "rows": ["72 Zn3 0.977 2.47 0.6 0.34", "73 GaZn3 0.969 2.49 0.6 0.58", "74 Zn4 0.977 1.98 1.5 0.84", "75 Zn4 0.983 1.92 1.3 0.36", "76 GaZn3 0.974 2.50 0.8 1.08", "77 GaZn2 0.994 1.78 0.8 0.34", "78 Zn4 1.041 1.48 1.0 0.61", "79 GaZn3 0.988 1.86 0.5 1.13", "80 GaZn3 0.972 2.17 0.6 0.81", "81 Ga2Zn2 0.993 1.76 1.2 1.55", "82 Zn4 0.977 1.92 1.1 0.37", "83 Zn4 0.988 1.72 1.1 0.19", "84 Ga2Zn 0.972 2.61 0.4 1.34", "85 GaZn2 0.969 2.77 0.6 0.84", "86 Zn4 0.993 1.73 1.1 0.41", "87 Zn4 0.970 2.84 0.9 0.81", "88 GaZn3 0.992 1.94 0.6 1.23", "89 GaZn2 0.992 1.78 1.8 0.54", "90 Zn4 0.967 2.23 0.7 0.57", "91 Zn4 0.972 2.00 0.8 1.08", "92 GaZn3 0.969 2.77 0.3 0.25", "93 Zn4 0.971 2.38 0.9 0.58", "94 Zn3 0.967 2.11 0.5 0.00", "95 Ga3 1.002 1.76 1.2 0.74", "96 Zn4 0.968 2.69 0.7 0.31", "97 Zn4 0.966 2.76 1.0 0.68", "98 Zn4 0.963 2.71 0.8 1.16", "99 Zn5 1.048 1.43 1.4 0.55", "100 Zn4 0.985 1.89 0.7 1.13", "101 Zn4 0.969 2.48 0.7 1.34", "102 Ga2Zn 0.986 2.08 0.5 0.75", "103 Zn4 0.984 1.82 0.6 0.52", "104 Zn4 0.976 2.20 0.4 1.03", "105 Zn4 0.992 1.64 1.0 1.15", "106 GaZn2 0.981 2.14 0.3 0.43", "107 GaZn3 0.972 2.44 0.7 1.10", "108 GaZn3 0.978 1.89 0.5 1.20", "109 GaZn3 0.994 1.93 1.1 0.86", "110 GaZn3 1.001 1.64 0.6 0.67", "111 GaZn3 1.023 1.59 1.6 0.49", "112 GaZn3 0.971 2.34 1.2 0.87", "113 Ga2Zn2 0.974 2.44 1.1 1.15", "114 Zn4 0.978 2.00 0.7 0.73", "115 Ga2Zn 0.970 2.67 0.2 1.24", "116 Zn4 0.973 2.44 1.0 0.29", "117 GaZn3 0.980 2.12 1.0 1.16", "118 Zn4 1.002 1.72 0.7 0.84", "119 GaZn2 0.969 2.63 0.2 0.52", "120 GaZn3 0.987 1.64 1.1 0.28", "121 Zn4 0.969 2.50 0.7 0.66", "122 Zn3 0.972 2.49 0.3 0.17", "123 Zn4 0.971 2.45 0.9 0.16", "124 GaZn3 0.988 1.78 1.4 1.05", "125 GaZn3 0.973 2.01 1.1 0.94", "126 Zn4 0.998 1.71 1.1 0.60", "127 Zn4 0.984 1.92 0.5 0.73", "128 GaZn3 0.972 2.29 0.5 0.99", "129 Zn5 0.969 2.22 1.0 0.66", "130 Zn4 1.006 1.61 0.7 1.36", "131 GaZn3 0.976 2.30 1.0 1.14", "132 GaZn2 1.050 1.40 1.1 0.07", "133 GaZn3 0.977 2.29 0.6 1.37", "134 GaZn2 1.018 1.55 0.4 0.62", "135 GaZn3 0.970 2.79 1.1 0.43", "136 GaZn3 0.976 2.24 1.6 0.60", "137 GaZn3 0.974 2.38 1.3 0.96", "138 GaZn3 0.979 2.09 1.1 1.04", "139 GaZn2 0.995 1.86 0.9 0.24", "140 GaZn3 0.985 1.96 0.8 0.10", "141 Zn3 0.971 2.66 0.2 0.33", "142 GaZn3 0.970 2.77 0.8 0.86", "143 GaZn3 0.991 1.98 0.8 0.68", "144 Zn4 1.010 1.56 1.0 0.28", "145 Zn4 0.976 2.21 0.7 0.73", "146 GaZn3 0.974 2.22 0.9 0.33", "147 Zn4 0.969 2.56 1.7 0.15", "148 GaZn3 1.020 1.56 0.5 1.26", "149 Zn4 0.970 2.46 0.6 1.42"], "mean_eV": 0.73, "standard_deviation_eV": 0.38, "mean_by_metals_eV": {"Zn3": "0.21 at 4 sites", "GaZn2": "0.45 at 8 sites", "Zn4": "0.70 at 30 sites", "GaZn3": "0.84 at 28 sites", "Ga2Zn": "1.11 at 3 sites"}}, "cell's_gap_eV": {"r²SCAN": 1.32, "HSE06": 2.51, "DD-PBE0": 3.58, "HISS": 3.39, "HSE06, relaxed": 2.53}, "lowest_at_charge_+1": [{"site": "O 94 (Zn3)", "its_metals_in_the_perfect_film_(and_how_many_O_each_has)": "Zn at 1.87 Å (4 O), Zn at 1.89 Å (4 O), Zn at 1.90 Å (4 O)", "hydrogen_is": "a hydroxyl", "hydrogen": [{"nearest_O_Å": 0.967, "next_O_Å": 2.11, "between_those_O_Å": 2.63, "nearest_O's_metals": "Zn at 1.98 Å (4 O), Zn at 1.98 Å (4 O), Zn at 2.04 Å (4 O)", "Bader_charge_e": 0.6}], "H's_wavenumbers_cm⁻¹": [3708, 816, 705], "film's_change": {"furthest_move": "O by 0.47 Å"}, "atoms_within_3.5_Å_xyz": "H 0.00 0.00 0.00; O 0.38 -0.81 -0.37; O -1.12 -0.37 1.75; Zn -0.53 -2.07 0.94; Zn 0.04 -1.16 -2.28; Zn 2.35 -1.02 -0.42; Ga -0.04 0.83 2.58; O 0.48 2.43 1.71; Zn -2.96 -0.62 1.44; O 1.65 0.21 2.92; O 2.15 -1.21 -2.40", "formation_energy_eV": {"r²SCAN": -0.84, "HSE06": -0.64, "DD-PBE0": -0.23, "HISS": -0.42, "HSE06, relaxed": -0.63}}, {"site": "O 94 (Zn3)", "its_metals_in_the_perfect_film_(and_how_many_O_each_has)": "Zn at 1.87 Å (4 O), Zn at 1.89 Å (4 O), Zn at 1.90 Å (4 O)", "hydrogen_is": "a hydroxyl", "hydrogen": [{"nearest_O_Å": 0.967, "next_O_Å": 2.1, "between_those_O_Å": 2.62, "nearest_O's_metals": "Zn at 1.97 Å (4 O), Zn at 1.99 Å (4 O), Zn at 2.03 Å (4 O)", "Bader_charge_e": 0.6}], "H's_wavenumbers_cm⁻¹": [3704, 807, 711], "film's_change": {"furthest_move": "O by 0.50 Å", "bonds_broken": "1 Zn–O"}, "atoms_within_3.5_Å_xyz": "H 0.00 0.00 0.00; O 0.39 -0.81 -0.34; O -1.14 -0.32 1.73; Zn -0.54 -2.04 0.99; Zn 0.11 -1.22 -2.27; Zn 2.36 -0.99 -0.40; Ga -0.05 0.86 2.58; O 0.47 2.48 1.71; O 1.62 0.23 2.92; Zn -2.98 -0.58 1.42; O 2.17 -1.19 -2.38", "formation_energy_eV": {"r²SCAN": -0.83, "HSE06": -0.64, "DD-PBE0": -0.24, "HISS": -0.48, "HSE06, relaxed": -0.62}}], "lowest_H⁻_at_charge_−1,_from_145_starts": [{"hydrogen_is": "H on metal", "hydrogen": [{"nearest_O_Å": 2.607, "its_metals": "Zn at 1.62 Å (3 O), Zn at 1.76 Å (4 O)", "Bader_charge_e": -0.42}], "H's_wavenumbers_cm⁻¹": [1732, 647, 443], "film's_change": {"furthest_move": "Zn by 2.07 Å", "move_over_0.5_Å": "1 Zn", "bonds_broken": "2 Zn–O"}, "atoms_within_3.5_Å_xyz": "H 0.00 0.00 0.00; Zn -1.43 -0.45 0.60; Zn 1.49 0.37 -0.86; O 0.15 0.72 -2.50; O 2.47 0.51 0.99; O -0.89 -1.13 2.47; O 1.91 -1.47 -1.77; O 1.21 -2.72 0.86; Zn 0.03 -1.17 -2.88; O -1.74 -2.57 0.44; O -3.07 0.42 0.73; O -1.88 -1.28 -2.23; Zn 2.48 -1.33 1.57; Ga -0.46 -2.78 1.73; Zn -1.16 2.17 -2.48", "formation_energy_eV": {"r²SCAN": 0.55, "HSE06": 0.34, "DD-PBE0": -0.1, "HISS": 0.02, "HSE06, relaxed": 0.33}, "notes": ["It came from the search at a single site, whose runs are in that one's record."]}, {"hydrogen_is": "H on metal", "hydrogen": [{"nearest_O_Å": 2.52, "its_metals": "Zn at 1.62 Å (3 O), Zn at 1.90 Å (4 O)", "Bader_charge_e": -0.41}], "H's_wavenumbers_cm⁻¹": [1597, 797, 484], "film's_change": {"furthest_move": "Zn by 0.61 Å", "move_over_0.5_Å": "1 Zn and 2 O", "bonds_broken": "1 Zn–O", "bonds_made": "1 Ga–O and 1 Zn–O"}, "atoms_within_3.5_Å_xyz": "H 0.00 0.00 0.00; Zn 0.20 1.55 0.39; Zn -0.92 -0.67 1.52; O -0.96 -2.30 0.33; O -1.01 1.44 1.98; Zn 0.80 -2.61 -0.55; O 2.41 -1.25 -0.64; Zn 2.61 0.66 -0.80; O 1.96 2.25 0.11; O -2.91 1.00 -0.62; O -0.96 0.42 -3.10; O 0.27 -0.98 3.16; Zn -2.29 2.32 0.70; O -0.81 3.23 -0.21; Zn -1.01 -1.54 -2.91", "formation_energy_eV": {"r²SCAN": 0.64, "HSE06": 0.45, "DD-PBE0": -0.01, "HISS": 0.14, "HSE06, relaxed": 0.43}}, {"hydrogen_is": "H on metal", "hydrogen": [{"nearest_O_Å": 2.689, "its_metals": "Zn at 1.57 Å (3 O)", "Bader_charge_e": -0.38}], "H's_wavenumbers_cm⁻¹": [1735, 549, 434], "film's_change": {"furthest_move": "Zn by 0.75 Å", "move_over_0.5_Å": "1 Zn", "bonds_broken": "1 Zn–O", "bonds_made": "1 Ga–O and 1 Zn–O"}, "atoms_within_3.5_Å_xyz": "H 0.00 0.00 0.00; Zn -0.02 1.32 0.85; Zn 2.33 0.41 -0.08; O 2.21 -1.52 0.07; O -1.20 0.14 -2.49; Zn -1.19 -0.97 2.32; O 1.79 2.07 0.86; O 1.95 0.36 -2.09; O -1.14 -2.44 1.03; Zn 0.60 -2.84 0.15; O -1.14 1.04 2.49; Zn 0.37 1.34 -2.61; Zn -1.21 -1.82 -2.22; O -3.12 0.70 0.04; O -1.05 3.02 0.48; Ga -2.78 0.71 -1.74; O 0.46 -2.78 -1.92; Zn -2.50 2.04 1.33", "formation_energy_eV": {"r²SCAN": 0.65, "HSE06": 0.47, "DD-PBE0": 0.02, "HISS": 0.18, "HSE06, relaxed": 0.46}}], "level_(+1/−1)_with_H⁻_alone_at_−1,_from_the_conduction_edge_eV": {"r²SCAN": 0.7, "HSE06": 0.49, "DD-PBE0": 0.07, "HISS": 0.25, "HSE06, relaxed": 0.48}, "methods_agree_on_its_sign": true, "lowest_hydroxyls_beside_two_trapped_electrons_at_charge_−1,_from_375_starts": [{"hydrogen_is": "a hydroxyl", "hydrogen": [{"nearest_O_Å": 0.975, "next_O_Å": 1.81, "between_those_O_Å": 2.74, "nearest_O's_metals": "Zn at 1.92 Å (4 O), Zn at 1.95 Å (3 O)", "Bader_charge_e": 0.61}], "trapped_electrons": {"of_the_highest_filled_level": "Zn with 3 O has 16% (and gains 0.47 e), Zn with 3 O has 13% (and gains 0.34 e), Zn with 3 O has 12% (and gains 0.35 e)", "closest_of_those_metals": "Zn–Zn at 2.46 Å, against 3.12 in the perfect film"}, "H's_wavenumbers_cm⁻¹": [3491, 997, 739], "film's_change": {"furthest_move": "O by 3.24 Å", "move_over_0.5_Å": "5 O and 4 Zn", "bonds_broken": "10 Zn–O", "bonds_made": "1 Ga–O and 5 Zn–O"}, "atoms_within_3.5_Å_xyz": "H 0.00 0.00 0.00; O 0.10 0.19 0.95; O -0.24 0.34 -1.76; Zn 1.15 1.79 1.32; Zn -0.33 -1.12 2.29; Ga -1.93 1.00 -1.54; Zn -0.35 -1.52 -2.23; O -2.47 1.13 0.17; O -0.36 -2.65 1.11; Zn -1.50 2.00 1.61; Zn 3.00 0.69 0.14; Zn 1.22 1.43 -2.45; O 2.86 -1.26 0.24; Zn 1.43 -2.84 0.24; O -2.17 -1.82 -1.48; O -0.21 3.21 0.72; Zn -2.11 -2.63 0.22; O 1.27 -2.62 -1.77; O 2.81 0.46 -1.93; O 0.02 1.72 3.01", "formation_energy_eV": {"r²SCAN": 0.13, "HSE06": -0.07, "DD-PBE0": -0.5, "HISS": -0.37, "HSE06, relaxed": -0.09}, "notes": ["It was relaxed from a minimum that the search at a single site met, and then tested and converged like the others.", "The film doesn't go back once this form is undone, but in r²SCAN stays 1.62 eV over where it began, which could hide a gain of its own."]}, {"hydrogen_is": "a hydroxyl", "hydrogen": [{"nearest_O_Å": 0.98, "next_O_Å": 1.83, "between_those_O_Å": 2.79, "nearest_O's_metals": "Zn at 1.93 Å (3 O), Zn at 1.95 Å (4 O)", "Bader_charge_e": 0.61}], "trapped_electrons": {"of_the_highest_filled_level": "Zn with 2 O has 14% (and gains 0.54 e), Zn with 3 O has 11% (and gains 0.30 e), Zn with 3 O has 11% (and gains 0.35 e)", "closest_of_those_metals": "Zn–Zn at 2.41 Å, against 2.88 in the perfect film"}, "H's_wavenumbers_cm⁻¹": [3406, 1013, 783], "film's_change": {"furthest_move": "O by 2.24 Å", "move_over_0.5_Å": "4 O and 3 Zn", "bonds_broken": "5 Zn–O", "bonds_made": "1 Ga–O and 2 Zn–O"}, "atoms_within_3.5_Å_xyz": "H 0.00 0.00 0.00; O 0.37 -0.06 0.90; O -0.35 0.19 -1.78; Zn 0.67 1.65 1.75; Zn -0.52 -1.28 2.13; O -2.53 0.87 0.14; Ga -2.09 0.72 -1.63; Zn 2.87 0.36 0.07; Zn -0.47 -1.66 -2.33; O -0.56 -2.75 0.90; Zn 1.04 1.27 -2.58; O -0.35 3.08 0.61; Zn 1.27 -2.95 0.14; O 2.85 -1.56 0.13; O 2.38 2.02 0.93; Zn -1.96 2.37 1.21; O 2.63 0.33 -1.99; O -2.34 -1.83 -1.61", "formation_energy_eV": {"r²SCAN": 0.42, "HSE06": 0.22, "DD-PBE0": -0.19, "HISS": 0.04, "HSE06, relaxed": 0.2}}, {"hydrogen_is": "a hydroxyl", "hydrogen": [{"nearest_O_Å": 0.969, "next_O_Å": 2.07, "between_those_O_Å": 3.03, "nearest_O's_metals": "Zn at 2.07 Å (3 O), Zn at 2.08 Å (5 O)", "Bader_charge_e": 0.55}], "trapped_electrons": {"of_the_highest_filled_level": "Zn with 3 O has 15% (and gains 0.40 e), Zn with 3 O has 12% (and gains 0.34 e), Zn with 3 O has 12% (and gains 0.36 e)", "closest_of_those_metals": "Zn–Zn at 2.44 Å, against 3.12 in the perfect film"}, "H's_wavenumbers_cm⁻¹": [3640, 844, 740], "film's_change": {"furthest_move": "O by 2.21 Å", "move_over_0.5_Å": "2 O and 2 Zn", "bonds_broken": "4 Zn–O", "bonds_made": "2 Zn–O"}, "atoms_within_3.5_Å_xyz": "H 0.00 0.00 0.00; O 0.62 0.60 -0.44; O -1.03 -1.55 0.91; O -2.16 0.71 -0.63; Zn -0.71 1.33 -1.85; Zn 0.88 -2.00 1.20; Zn -0.80 -0.21 2.36; Zn 1.06 2.34 0.61; O -0.14 1.58 2.13; Zn -2.29 -1.28 -0.71; Zn -1.77 2.03 0.86; O 2.48 -1.74 0.09; Zn 1.09 0.23 -3.07; O 0.89 -1.11 3.01; Zn 3.32 0.09 -0.42; O -0.63 3.42 0.11", "formation_energy_eV": {"r²SCAN": 0.8, "HSE06": 0.64, "DD-PBE0": 0.24, "HISS": 0.52, "HSE06, relaxed": 0.62}}, {"hydrogen_is": "a hydroxyl", "hydrogen": [{"nearest_O_Å": 0.982, "next_O_Å": 1.79, "between_those_O_Å": 2.76, "nearest_O's_metals": "Zn at 1.95 Å (4 O), Zn at 1.96 Å (4 O)", "Bader_charge_e": 0.61}], "trapped_electrons": {"of_the_highest_filled_level": "Zn with 3 O has 17% (and gains 0.47 e), Ga with 3 O has 15% (and gains 0.56 e), Zn with 4 O has 6% (and gains 0.15 e)", "closest_of_those_metals": "Zn–Ga at 2.47 Å, against 3.19 in the perfect film"}, "H's_wavenumbers_cm⁻¹": [3370, 1020, 842], "film's_change": {"furthest_move": "O by 2.71 Å", "move_over_0.5_Å": "5 O and 3 Zn", "bonds_broken": "1 Ga–O and 7 Zn–O", "bonds_made": "1 Ga–O and 6 Zn–O"}, "atoms_within_3.5_Å_xyz": "H 0.00 0.00 0.00; O 0.43 -0.09 0.88; O -0.46 0.38 -1.69; Zn 0.74 1.74 1.51; Zn -0.60 -1.03 2.25; O -2.53 0.97 0.37; Zn -0.64 -1.46 -2.25; Ga -2.16 1.00 -1.42; Zn 0.98 1.44 -2.43; O -0.70 -2.66 1.19; Zn 1.02 -2.82 0.20; Zn 3.05 0.31 0.21; O 1.03 -2.50 -1.73; O 2.58 0.47 -1.85; O -0.43 3.18 0.65; O 2.46 2.09 0.87; O -2.42 -1.79 -1.47; Zn -1.87 2.29 1.65", "formation_energy_eV": {"r²SCAN": 0.77, "HSE06": 0.59, "DD-PBE0": 0.2, "HISS": 0.49, "HSE06, relaxed": 0.57}, "notes": ["Here, in r²SCAN, the highest filled level lies over the conduction edge or within 0.3 eV of it, so in a larger cell the band may take its electrons.", "The film doesn't go back once this form is undone, but in r²SCAN stays 0.42 eV over where it began, which could hide a gain of its own."]}], "that_level_with_the_lower_of_H⁻_and_a_hydroxyl_beside_two_trapped_electrons_eV": {"r²SCAN": 0.49, "HSE06": 0.28, "DD-PBE0": -0.13, "HISS": 0.06, "HSE06, relaxed": 0.27}, "methods_agree_on_that_one's_sign": false, "notes": ["The defect was undone at 40 minima of charge +1, and the film gained under 0.05 eV at each."], "run_times": ["rough r²SCAN relaxations of a search, in our DFT code, 167 runs (150 to 151 atoms): 62 to 1,989 s each on 4 vCPUs (AMD EPYC, Intel Xeon).", "r²SCAN single points at the search's sites, with the search for lower states, in our DFT code, 4 runs (151 atoms): 24 to 111 s each on one H100.", "r²SCAN relaxation and single point, in our DFT code, 16 runs (150 to 151 atoms): 157 to 598 s each on 8 vCPUs (AMD EPYC, AMD EPYC 9755, Intel Xeon).", "single points in HSE06, DD-PBE0, HISS, with the search for lower states, in our DFT code, 19 runs (150 to 151 atoms): 36 to 58 s each on one H100.", "HSE06 relaxation and single point, in our DFT code, 9 runs (150 to 151 atoms): 21 to 30 s each on one H100.", "single points in r²SCAN, HSE06, DD-PBE0, HISS, with the search for lower states, in our DFT code (150 atoms): 154 s on one H100.", "single points in HSE06, with the search for lower states, in our DFT code (150 atoms): 33 s on one H100.", "the whole cell's rough r²SCAN force constants, by finite differences, in our DFT code, 19 runs (151 atoms): 105 to 247 s each on one H100.", "single points in HSE06, DD-PBE0, HISS, with the search for lower states, in our DFT code, 7 runs (151 atoms): 582 to 1,861 s each on 16 vCPUs (AMD EPYC, Intel Xeon).", "HSE06 relaxation and single point, in our DFT code, 5 runs (151 atoms): 344 to 886 s each on 16 vCPUs (AMD EPYC, Intel Xeon).", "r²SCAN saddle search and single point, in our DFT code, 12 runs (151 atoms): 152 to 518 s each on 8 vCPUs (AMD EPYC, Intel Xeon).", "HSE06 saddle search and single point, in our DFT code, 10 runs (151 atoms): 21 to 38 s each on one H100.", "HSE06 saddle search and single point, in our DFT code, 2 runs (151 atoms): 514 to 1,266 s each on 16 vCPUs (AMD EPYC, Intel Xeon).", "the molecule H₂ in each method, in our DFT code (2 atoms): 46 s on one H200.", "r²SCAN force constants by finite differences, in our DFT code, 13 runs (151 atoms): 157 to 1,021 s each on 8 vCPUs (AMD EPYC, AMD EPYC 9755, Intel Xeon)."]}